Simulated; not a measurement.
{"formula": "Mg2Rh4Zn3", "space_group": "C2/m", "property": "relaxed structure and formation energy", "method": {"name": "r²SCAN", "program": "dft", "known_error": "On alloys and other crystals with few anions or none in our tests, it missed measured formation enthalpies by 0.05 eV per atom and volumes by 1.5% on average. Its competing phases and elements may have used any of our builds. Put on one zero, their energies agreed within 0.13 meV per atom in nine of ten, but about one magnetic run in fifty ended in another state."}, "notes": ["The hull is built from a list of measured and predicted phases of these elements, in the same method. Most of those were relaxed by a learned potential and then loosely by DFT, which in a few left the potential's cell as it was.", "In our tests the cohesive energies of 22 transition metals missed by 0.4 eV per atom on average, and a compound carries its elements' errors in proportion.", "The states at the Fermi level are averaged over about 0.1 eV.", "A label such as Rh1 counts that element's sites, in the structure's order.", "The formation energy is relative to hcp Mg, fcc Rh and hcp Zn.", "Our list of phases has no other structure of this formula, so none was compared."], "structure": {"cell": {"a": 7.829, "b": 4.132, "c": 7.952, "beta": 98.35}, "sites": [["Mg", "4i", 0.313, 0, 0.7799], ["Rh", "4i", 0.0301, 0, 0.3442], ["Rh", "4i", 0.3472, 0, 0.1099], ["Zn", "2a", 0, 0, 0], ["Zn", "4i", 0.3498, 0, 0.4321]], "relaxed_in": "r²SCAN", "before_relaxation": {"source": "a calculated one from the Alexandria database", "space_group": "C2/m", "cell": {"a": 7.96, "b": 4.157, "c": 8.052, "beta": 99.04}, "sites": [["Mg", "4i", 0.3137, 0, 0.7798], ["Rh", "4i", 0.0295, 0, 0.3436], ["Rh", "4i", 0.3466, 0, 0.1102], ["Zn", "2a", 0, 0, 0], ["Zn", "4i", 0.3492, 0, 0.4328]]}}, "values": {"formation_energy_eV_per_atom": -0.403, "energy_above_hull_meV_per_atom": 67, "cohesive_energy_eV_per_atom": 3.69, "band_gap_eV": 0.0, "states_at_fermi_level_per_eV_per_atom": 0.44, "unenhanced_sommerfeld_coefficient_mJ_per_K2_per_mol_of_atoms": 1.04, "density_g_per_cm3": 8.56, "volume_Å3_per_atom": 14.14, "magnetic_order": "none", "dimensions_of_bonding": 3, "is_polar": false, "nearest_neighbours_Å": {"Zn–Zn": 2.44, "Rh–Zn": 2.5, "Mg–Rh": 2.6}, "neighbours": {"Mg": "7 Rh at 2.60 to 2.72 Å and 5 Zn (1 at 2.82, 2 at 2.85 and 2 at 2.95 Å)", "Rh1": "6 Zn at 2.50 to 2.80 Å, 3 Rh (1 at 2.59 and 2 at 3.00 Å) and 3 Mg (2 at 2.67 and 1 at 2.72 Å)", "Rh2": "4 Zn (1 at 2.56, 2 at 2.60 and 1 at 2.73 Å), 4 Mg (1 at 2.60, 2 at 2.63 and 1 at 2.68 Å) and 4 Rh (2 at 2.98 and 2 at 3.00 Å)", "Zn1": "8 Rh (4 at 2.60, 2 at 2.71 and 2 at 2.73 Å) and 4 Mg at 2.95 Å", "Zn2": "3 Zn (1 at 2.44 and 2 at 2.89 Å), 6 Rh at 2.50 to 2.80 Å and 3 Mg (1 at 2.82 and 2 at 2.85 Å) [cuboctahedron]"}, "lowest_mixture_of_other_formulas": [{"formula": "MgRh5Zn6", "space_group": "Immm", "share_of_atoms": 0.667, "formation_energy_eV_per_atom": -0.472, "structure_is_from": "Alexandria"}, {"formula": "MgRh", "space_group": "Pm-3m", "share_of_atoms": 0.333, "formation_energy_eV_per_atom": -0.467, "structure_is_from": "the Materials Project"}], "energy_above_that_mixture_meV_per_atom": 67}, "notes_on_the_results": {"notes": ["DFT reaches this structure both by itself and after a learned potential has taken the relaxation's first steps. No distortion of lower symmetry was looked for, except any that an order of spins or orbitals brings, so the crystal may be unstable against one.", "No lower state came from starting with parallel or opposed spins."]}, "run_times": {"relaxation_and_ground_state": ["The learned potential PET-MAD, first guess at the structure, which DFT may not use (9 atoms): 11 s on 4 vCPUs (AMD EPYC).", "r²SCAN single point, 4 runs (9 atoms): from 10 s (81 k-points, spin-polarised) to 10 s (320 k-points, light settings) on 4 vCPUs (AMD EPYC), summing to 40 s.", "r²SCAN single point, 9 runs: from 7 s (9 atoms, 288 k-points, spin-polarised, light settings) to 12 s (18 atoms, 144 k-points, spin-polarised, light settings) on 16 vCPUs, summing to 85 s.", "r²SCAN relaxation, 3 runs (9 atoms): from 7 s (120 k-points, 5 steps) to 15 s (324 k-points, 8 steps) on 16 vCPUs (AMD EPYC), summing to 32 s.", "r²SCAN single point with band energies (9 atoms, 384 k-points, bands at 501 k-points): 12 s on 16 vCPUs (AMD EPYC).", "Together these used 38 vCPU-minutes."]}}